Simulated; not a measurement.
{"material": "amorphous Si₄O₅N₂", "defect": "Cl in place of O", "method": "These results are calculated by density functional theory, in the hybrid HSE06 unless a key names another functional. The film is modelled by 6 periodic cells, with no surface, which were chosen from 32 for a low energy, a wide gap and few dangling bonds. First learned NEP potentials quenched them from the melt at about 4 K/ps and a chosen density, with springs against gas molecules, and the learned PET-MAD-S 1.6 annealed those. r²SCAN then aged each by keeping whichever of over 100 local disturbances lowered it, and r²SCAN+rVV10 relaxed it to zero stress. Plain r²SCAN then relaxed its atoms once more. Each site is a random O atom of a cell. The film only relaxes about the defect, and isn't melted or annealed with it, so an impurity that was there during growth may be bonded otherwise. Our plane-wave PAW DFT code relaxed each charge at fixed volume and spin, first in r²SCAN (500 eV) from distorted starts and from the neighbouring charges' structures, and then in HSE06 (450 eV) from the best of those, at the k-point (¼, ¼, ¼), with Γ too for the band edges. Spin–orbit coupling and zero-point motion are left out. Charged cells have Kumagai and Oba's correction, and vertical levels that of Gake et al., both in our own code, with the film's dielectric constants from perturbation theory in r²SCAN, at Γ in one to three of its cells.", "known_error": "In our tests, mostly on vacancies, H and main-group guests in oxides and nitrides, a site's thermodynamic level in HSE06 moved by 0.05 eV in VASP at the same structures (root mean square), by 0.2 in a cell four times as large, and by 0.2 with 60% more starts, which moved a mean of six sites by 0.1. Most hardly moved, and a few by 1 eV or more. Those starts moved HSE06's vertical levels by 0.4 eV, and formation energies in both HSE06 and r²SCAN by 0.2, apart from two sites in Si₃N₄. Where we compared them, HSE06's gaps of such cells lay from about 1.5 eV under measured ones (SiO₂ and AlN) to about 1 over (Nb₂O₅), so whether a level near an edge is in a real film's gap isn't settled.", "check_against_measurements": "We found no measured level of an identified defect in an amorphous nitride. In HSE06, eleven vertical levels in amorphous oxides were 0.9 eV from measured absorption, photoemission and detrapping energies (root mean square), which misses our bar of 0.6, though an absorption also has the attraction that these leave out. The error in a change was 1.2 eV, against 2.1 for predicting none. HSE06's thermodynamic levels in two silicate glasses failed against redox potentials in melts: under 80% of pairs were in order, and changes were worse than predicting none. A melt compensates each charge and these cells don't, and the errors follow the defect's charge, by about 1 eV for each unit.", "warnings": ["Some of these results are doubtful; see the notes after them."], "definitions": "A level is the Fermi level at which two relaxed charges are equal in energy, whatever barrier lies between them. A vertical level keeps the atoms of its first charge, and has no attraction between electron and hole. Each method's edges are its own highest filled and lowest empty levels of the same cell with nothing added. They can be tail states, and they and the film's own traps can lie on the miscoordinated atoms that a fast quench leaves. U is the level at which a charge gains an electron less that at which it loses one. It is given only at sites where every carrier is on or beside the defect, so its mean needn't be the difference of the mean levels. A carrier counts as spread if under about half of it lies in a sphere of 15 atoms' volume. So small a cell can't hold a shallow, hydrogen-like state. A state with no unpaired electron is spin-restricted. Each method has its own state of each charge, which is the lowest that it found, except that one with a spread carrier has to be 0.7 eV lower to count, and one with a carrier trapped elsewhere 0.5 eV. Charges that weren't tried can be lower, as the film itself can trap further carriers. A bond is any contact within 0.45 Å of the covalent radii's sum that no third atom bridges at over 80°. Formation energies have the Fermi level at the method's own valence edge, and exchange atoms with Cl₂ molecules and O₂ molecules. They leave out what the glass itself gained, where undoing the defect shows a gain. An atom's spin or share is that in its Voronoi cell.", "charges_tried": ["+1", "0", "−1"], "site": "3 of 6", "place_angstrom": [8.02, 4.45, 2.36], "bonds_of_the_O_that_was_there_in_r2scan": "Si at 1.64, Si at 1.66 Å", "the_host_cells_atoms_by_number_of_bonds_in_r2scan": {"N": {"2": 1, "3": 19}, "O": {"2": 49, "3": 1}, "Si": {"4": 40}}, "structure_before_relaxing_made_from_the_r2scan_host": {"lattice_angstrom": [[11.6, 0.267, -0.137], [0.267, 11.379, 0.111], [-0.137, 0.111, 11.269]], "positions_angstrom": {"N1": [10.66, 8.31, 9.76], "N2": [6.32, 10.65, 8.86], "N3": [9.03, 11.58, 1.66], "N4": [0.38, 2.73, 5.43], "N5": [5.75, 4.04, 0.46], "N6": [9.39, 2.13, 3.01], "N7": [0.46, 5.58, 5.05], "N8": [8.71, 9.1, 3.46], "N9": [8.63, 5.84, 7.69], "N10": [0.14, 0.65, 1.58], "N11": [6.67, 2.21, 2.33], "N12": [10.75, 4.31, 6.97], "N13": [6.75, 9.85, 6.01], "N14": [4.08, 11.04, 10.7], "N15": [3.14, 1.03, 8.37], "N16": [11.04, 7.17, 7.24], "N17": [11.23, 8.55, 4.75], "N18": [7.51, 11.49, 4.0], "N19": [1.23, 5.93, 2.29], "N20": [3.11, 2.29, 5.88], "O21": [8.53, 3.52, 9.01], "O22": [10.58, 6.41, 0.52], "O23": [11.06, 1.41, 7.45], "O24": [10.73, 4.4, 2.2], "O25": [3.9, 9.74, 8.29], "O26": [10.17, 6.84, 2.97], "O27": [8.75, 8.47, 7.62], "O28": [2.94, 11.08, 1.73], "O29": [3.9, 3.63, 8.17], "O30": [2.16, 3.85, 3.79], "O31": [10.66, 10.77, 3.22], "O32": [3.96, 5.94, 7.03], "O33": [4.07, 2.56, 1.99], "O34": [8.33, 3.08, 0.31], "O35": [1.47, 10.13, 3.6], "O36": [3.3, 7.2, 0.8], "O37": [1.34, 1.04, 10.48], "O38": [1.55, 10.59, 7.69], "O39": [4.62, 1.1, 4.02], "O40": [4.81, 9.13, 1.45], "O41": [5.85, 6.69, 0.59], "O42": [3.05, 4.59, 0.67], "O43": [1.83, 1.27, 3.64], "O44": [1.87, 7.54, 6.35], "O45": [5.56, 0.97, 6.52], "O46": [10.76, 10.06, 7.71], "O47": [6.25, 8.66, 4.02], "O48": [3.63, 11.07, 6.06], "O49": [3.56, 2.44, 10.71], "O50": [9.65, 4.41, 4.5], "O51": [1.16, 6.38, 10.83], "O52": [11.61, 11.2, 5.51], "O53": [8.81, 10.16, 10.03], "O54": [7.75, 1.23, 9.98], "O55": [11.31, 10.87, 10.62], "O56": [6.25, 4.62, 7.84], "O57": [5.22, 0.18, 1.65], "O58": [1.4, 2.96, 7.97], "O59": [4.95, 8.57, 10.26], "O60": [7.26, 5.57, 10.06], "O61": [10.77, 5.58, 9.39], "O62": [6.6, 7.23, 6.44], "O63": [3.04, 6.22, 4.48], "O64": [4.67, 5.67, 9.63], "O65": [4.3, 8.2, 5.75], "O66": [10.1, 9.19, 1.02], "O67": [8.22, 11.56, 7.68], "O68": [10.29, 2.01, 10.48], "O69": [8.93, 7.15, 5.3], "Si70": [2.94, 1.07, 10.08], "Si71": [4.12, 3.39, 0.61], "Si72": [5.16, 1.51, 2.57], "Si73": [10.22, 0.91, 2.2], "Si74": [3.32, 6.95, 5.93], "Si75": [3.11, 10.95, 7.59], "Si76": [11.1, 5.98, 1.97], "Si77": [7.33, 9.91, 4.32], "Si78": [1.48, 0.11, 2.59], "Si79": [4.7, 5.01, 8.13], "Si80": [7.89, 1.13, 2.8], "Si81": [7.65, 4.85, 8.64], "Si82": [8.73, 2.47, 10.25], "Si83": [4.25, 1.02, 5.56], "Si84": [11.66, 11.25, 7.12], "Si85": [5.82, 5.58, 10.8], "Si86": [10.34, 5.67, 7.84], "Si87": [4.74, 7.85, 0.46], "Si88": [5.88, 8.44, 5.6], "Si89": [10.32, 8.54, 8.07], "Si90": [9.41, 10.02, 2.23], "Si91": [8.19, 7.19, 6.76], "Si92": [10.2, 9.68, 10.7], "Si93": [9.71, 7.88, 4.1], "Si94": [9.41, 3.85, 3.0], "Si95": [1.88, 2.52, 4.67], "Si96": [2.24, 5.98, 0.85], "Si97": [0.07, 2.6, 7.14], "Si98": [2.92, 2.53, 7.57], "Si99": [11.06, 4.46, 5.28], "Si100": [11.49, 0.99, 10.96], "Si101": [11.18, 6.78, 10.39], "Si102": [7.14, 3.5, 1.34], "Si103": [1.76, 5.41, 3.88], "Si104": [6.72, 11.09, 7.17], "Si105": [0.36, 7.08, 5.94], "Si106": [4.88, 10.02, 9.55], "Si107": [7.88, 11.23, 9.26], "Si108": [11.73, 10.12, 4.33], "Si109": [4.36, 10.63, 1.11], "Cl110": [8.02, 4.45, 2.36]}}, "gap_in_hse06_ev": 5.06, "gap_in_r2scan_ev": 4.09, "levels": [{"charges": "+1/0", "above_valence_edge_in_hse06_ev": 2.98, "below_conduction_edge_in_hse06_ev": 2.09, "above_valence_edge_in_r2scan_ev": 2.11, "notes_on_hse06": ["Here a carrier lies mainly on the film's atoms beyond the defect's first neighbours at charge 0, in a trap that the film has anyway or that the defect made."]}, {"charges": "0/−1", "above_valence_edge_in_hse06_ev": 2.82, "below_conduction_edge_in_hse06_ev": 2.24, "above_valence_edge_in_r2scan_ev": 2.34, "notes_on_hse06": ["Here a carrier lies mainly on the film's atoms beyond the defect's first neighbours at charge 0, in a trap that the film has anyway or that the defect made."]}, {"charges": "+1/−1", "above_valence_edge_in_hse06_ev": 2.9, "below_conduction_edge_in_hse06_ev": 2.16, "above_valence_edge_in_r2scan_ev": 2.22}], "states_in_hse06": [{"charge": "+1", "unpaired_electrons": 0, "lowest_of_the_charges_tried_at_fermi_levels": "below 2.90 eV", "formation_energy_in_hse06_ev": 1.5, "formation_energy_in_r2scan_ev": 2.2, "correction_included_in_hse06_ev": 0.43, "bonds_of_the_added_Cl": "Si at 2.21, Si at 2.23 Å", "unpaired_electrons_tried_in_either_method": [0], "starts": {"HSE06": 1, "r²SCAN": 11}, "largest_force_ev_per_angstrom": 0.037, "relaxed_positions_of_atoms_that_moved_over_0.15_angstrom": {"N1": [10.49, 8.3, 9.88], "N3": [9.15, 11.7, 1.4], "N5": [5.59, 3.98, 0.25], "N8": [8.76, 8.95, 3.59], "N11": [6.61, 2.19, 2.19], "N13": [6.73, 9.95, 5.84], "N18": [7.63, 11.0, 3.18], "O25": [3.75, 9.71, 8.28], "O26": [10.22, 6.72, 3.08], "O28": [2.84, 10.91, 1.8], "O31": [10.5, 10.77, 3.18], "O32": [4.0, 5.82, 6.89], "O35": [1.3, 10.29, 3.78], "O37": [1.22, 0.87, 10.42], "O38": [1.56, 10.68, 7.2], "O39": [4.8, 1.19, 4.01], "O42": [2.95, 4.63, 0.55], "O45": [5.69, 1.08, 6.46], "O46": [10.92, 10.09, 7.92], "O47": [6.23, 8.46, 4.04], "O48": [3.86, 11.07, 6.03], "O49": [3.35, 2.37, 10.7], "O50": [9.74, 4.32, 4.59], "O51": [1.09, 6.54, 10.9], "O52": [11.13, 11.2, 5.55], "O53": [8.66, 10.16, 10.02], "O55": [11.13, 10.78, 10.85], "O57": [5.02, 0.26, 1.58], "O62": [6.69, 7.33, 6.54], "O64": [4.66, 5.72, 9.48], "O66": [9.62, 9.16, 1.09], "O69": [9.03, 7.01, 5.38], "Si70": [2.81, 0.98, 10.04], "Si71": [3.95, 3.38, 0.51], "Si72": [5.04, 1.57, 2.48], "Si77": [7.33, 9.7, 4.19], "Si80": [7.86, 1.1, 2.44], "Si90": [9.04, 10.13, 2.33], "Si92": [9.95, 9.65, 10.84], "Si94": [9.57, 3.71, 3.13], "Si102": [6.94, 3.4, 1.07], "Si108": [11.52, 10.17, 4.38], "Cl110": [7.78, 4.87, 2.49]}}, {"charge": "0", "unpaired_electrons": 1, "carriers": "some trapped elsewhere in the film", "formation_energy_in_hse06_ev": 4.48, "formation_energy_in_r2scan_ev": 4.31, "bonds_of_the_added_Cl": "Si at 2.21, Si at 2.23 Å", "atoms_with_most_spin": [{"atom": "Si90", "spin": 0.67, "from_the_added_atom_angstrom": 5.1, "bonds": "O at 1.65, N at 1.73, N at 1.75 Å"}], "other_minima": [{"uncorrected_energy_over_this_in_hse06_ev": 0.25, "unpaired_electrons": 1}, {"uncorrected_energy_over_this_in_hse06_ev": 0.53, "unpaired_electrons": 1, "carriers": "on or beside the defect"}], "unpaired_electrons_tried_in_either_method": [1], "starts": {"HSE06": 4, "r²SCAN": 18}, "largest_force_ev_per_angstrom": 0.031, "relaxed_positions_of_atoms_that_moved_over_0.15_angstrom": {"N5": [5.64, 3.96, 0.3], "N8": [8.76, 9.31, 3.5], "N18": [7.15, 11.57, 3.7], "O31": [10.74, 11.22, 3.78], "O33": [4.21, 2.45, 2.06], "O38": [1.59, 10.55, 8.17], "O39": [4.44, 0.95, 4.01], "O42": [3.02, 4.51, 0.8], "O48": [3.5, 11.03, 6.15], "O52": [12.23, 11.02, 5.76], "Si71": [4.06, 3.27, 0.7], "Si72": [5.31, 1.28, 2.68], "Si73": [10.26, 0.79, 2.38], "Si84": [11.82, 11.19, 7.29], "Si90": [8.77, 9.86, 1.83], "Si93": [9.74, 8.07, 4.1], "Si94": [9.56, 3.8, 3.1], "Si102": [6.98, 3.38, 1.1], "Si108": [11.83, 10.22, 4.43], "Cl110": [7.78, 4.94, 2.48]}}, {"charge": "−1", "unpaired_electrons": 0, "carriers": "on or beside the defect", "lowest_of_the_charges_tried_at_fermi_levels": "above 2.90 eV", "formation_energy_in_hse06_ev": 7.3, "formation_energy_in_r2scan_ev": 6.65, "correction_included_in_hse06_ev": 0.18, "bonds_of_the_added_Cl": "Si at 2.20 Å", "shortest_new_or_shortened_unbridged_contacts_between_the_films_cations": ["Si94–Si102 at 2.48 Å"], "unpaired_electrons_tried_in_either_method": [0, 2], "starts": {"HSE06": 1, "r²SCAN": 23}, "largest_force_ev_per_angstrom": 0.027, "relaxed_positions_of_atoms_that_moved_over_0.15_angstrom": {"N3": [9.18, 11.66, 1.4], "N6": [9.39, 1.98, 3.07], "N8": [8.75, 8.9, 3.55], "N13": [6.73, 9.95, 5.85], "N18": [7.67, 10.99, 3.18], "O28": [2.91, 10.93, 1.81], "O31": [10.54, 10.68, 3.14], "O35": [1.35, 10.21, 3.74], "O38": [1.55, 10.67, 7.31], "O46": [10.87, 10.07, 7.85], "O47": [6.2, 8.5, 4.03], "O48": [3.8, 11.07, 6.06], "O52": [11.22, 11.16, 5.51], "O55": [11.18, 10.79, 10.79], "O57": [5.12, 0.28, 1.57], "O66": [9.65, 9.15, 1.05], "O69": [9.03, 6.99, 5.36], "Si77": [7.34, 9.69, 4.18], "Si80": [7.93, 1.11, 2.49], "Si90": [9.06, 10.11, 2.3], "Si92": [9.99, 9.66, 10.81], "Si93": [9.77, 7.74, 4.13], "Si94": [9.31, 3.73, 2.92], "Si102": [7.17, 3.72, 1.65], "Si108": [11.55, 10.11, 4.33], "Cl110": [6.25, 5.12, 3.08]}}], "notes_on_the_results": {"warnings": ["HSE06 often shares a hole between two O in silica, as at five of our six sites of Al there, where spin resonance finds it on one."]}}